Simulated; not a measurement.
{"formula": "Zr12In3Sb", "space_group": "Pmmm", "property": "orbital make-up of the electronic states", "method": {"name": "r²SCAN, with Löwdin's projections of the states", "program": "our DFT code", "known_error": "In our tests on 61 crystals, our DFT code and VASP agreed within 0.05 eV on a centre and 1 point on a share nine times in ten, but another choice of orbitals often changes a share by 10 to 60% of itself, and typically moves a centre by 0.1 eV, or by 0.3 for an early metal's d and 0.7 for a metal's p."}, "notes": ["Our DFT code projects the states on free atoms' orbitals, made orthogonal by Löwdin's method, and our own script averages over energy, so counts and shares are approximate.", "A shell's centre is the mean energy of the middle 80% of its filled states, over all its element's atoms, and its marks are the means around their 10% and 90% points. Its count includes its share of the bonds, so a formally empty shell has one too.", "Energies are from the Fermi level, and states are counted down to −17 eV. A shell may have gaps between its marks, so its centre is a mean and needn't be a level. Weight in a distant band can pull a mark far out, and the centre too.", "Densities of states are of both spins, and are converged to about 5%, except beside narrow peaks and in dips. Those at the Fermi level are averaged over about 0.1 eV, so beside a steep edge they take in its tail.", "The rest of the states lies in shells that aren't named, such as most elements' outer s, or in no orbital, as between the atoms. Most metals' empty p shells aren't projected on, so their neighbours' counts and shares take in part of that weight.", "These states are calculated without spin–orbit coupling, which would split In 5p and Sb 5p."], "caution": "The crystal's structure or ground state is in some doubt; see the notes after the results.", "values": {"filled_shells": {"Zr 4d": {"electrons_per_atom": 3.1, "centre_eV": -1.44, "lower_mark_eV": -3.7, "upper_mark_eV": -0.3}, "In 5s": {"electrons_per_atom": 1.1, "centre_eV": -6.27, "lower_mark_eV": -6.9, "upper_mark_eV": -4.2}, "In 5p": {"electrons_per_atom": 2.6, "centre_eV": -2.24, "lower_mark_eV": -3.8, "upper_mark_eV": -0.9}, "Sb 5s": {"electrons_per_atom": 1.5, "centre_eV": -10.4, "lower_mark_eV": -10.6, "upper_mark_eV": -8.5}, "Sb 5p": {"electrons_per_atom": 3.6, "centre_eV": -3.89, "lower_mark_eV": -4.6, "upper_mark_eV": -1.9}}, "states_at_the_fermi_level_per_eV_per_atom": 0.96, "mean_states_per_eV_per_atom_in_ranges_from_the_fermi_level": {"−1.5 to 0 eV": 1.1, "−0.3 to 0 eV": 0.9, "0 to 0.3 eV": 1.25, "0 to 1.5 eV": 0.87}, "shares_at_the_fermi_level_percent": {"Zr 4d": 83, "In 5p": 6, "Sb 5p": 2, "In 5s": 1, "the rest": 8}, "states_at_the_fermi_level_per_eV_per_atom_of_its_element": {"Zr 4d": 1.07, "In 5s": 0.034, "In 5p": 0.3, "Sb 5s": 0.032, "Sb 5p": 0.25}}, "structure": {"cell": {"a": 5.635, "b": 5.639, "c": 11.29}, "sites": [["Zr", "2m", 0, 0.2498, 0], ["Zr", "2n", 0, 0.2475, 0.5], ["Zr", "2s", 0.5, 0, 0.1237], ["Zr", "2s", 0.5, 0, 0.3728], ["Zr", "4x", 0.2491, 0.5, 0.2515], ["In", "1f", 0.5, 0.5, 0], ["In", "2q", 0, 0, 0.2505], ["Sb", "1h", 0.5, 0.5, 0.5]], "relaxed_in": "r²SCAN", "starting_structure": "a calculated one from the Alexandria database"}, "ground_state": {"method": "r²SCAN", "program": "our DFT code", "energy_above_hull_meV_per_atom": 38, "magnetic_order": "ferromagnetic"}, "notes_on_the_results": {"notes": ["Within 1.5 eV of the Fermi level the density of states, per eV and atom and averaged over about 0.1 eV, is highest (1.55) at +0.50 eV. It stays above half of that from −2.03 to +0.78 eV, which reaches beyond those 1.5 eV. Within 1.5 eV of the Fermi level it is lowest (0.30) at +1.10 eV.", "The remaining notes are on the crystal's structure and ground state.", "DFT often gives a metal weak moments that the real one lacks, so this one's may not be real."]}, "run_times": {"this_property": ["Our DFT code, r²SCAN single point with density of states (16 atoms, 196 k-points, 864-point k-mesh for the density of states, spin-polarised): 2.4 min on 16 vCPUs (AMD EPYC)."]}}